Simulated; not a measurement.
{"material": "amorphous Si₀.₉Ga₀.₁O₁.₆₇N₀.₁₉ on 4H-SiC", "family": "amorphous insulators on GaN and silicon carbide", "design": {"channel": "4H-SiC", "host": "Si", "guest": "Ga", "share": 0.1, "nitrogen": 0.1}, "what": "one periodic stack of amorphous Si₀.₉Ga₀.₁O₁.₆₇N₀.₁₉ and 4H-SiC(0001), with two interfaces", "formula": "Ga4C120H24N8O76Si155", "method": "Quenched from the melt with the learned potential PET-MAD, and partly relaxed in r²SCAN with the channel's inner planes held. The barriers use this stack's line-up, HSE06 edges for the channel, and dielectric-dependent PBE0 edges for the vibrating glass. The channel is two mirrored halves, whose backs are capped with hydrogen and face each other across a gap.", "check_against_measurements": {"summary": "Barriers for holes were compared with 18 photoemission values from three groups, mostly of simple oxides on GaN. A change of insulator within one group's values was 0.63 eV off, against 1.03 eV for predicting no change, but among the metal oxides alone it was hardly better than predicting no change. Barriers for electrons failed the same check (1.6 eV off, no better than no change), and oxynitrides, the interface's own dipole and the other properties are unchecked.", "properties": {"barrier for holes": {"bar": "missed, with an error in a change of 0.63 eV, where 0.5 was allowed and predicting no change gives 1.03", "least_change_taken_as_resolved": "0.65 eV"}}, "failed": {"barrier for electrons": "an error in a change of 1.63 eV, against a bar of 0.50 and 1.60 for predicting no change"}}, "known_limit": "Against 12 measured cases on GaN and SiC, ten of this method's conduction edges were within about 0.8 eV, as often high as low. MgO's was about 3 eV too low, and that of an oxide of Al and Ti 1.5 eV too high. So a change in the barrier for electrons between insulators was no better than predicting none.", "caveats": ["By our own rule, a cell is partly crystallised if its cations' strongest Bragg peak is over half a perfect crystal's. Glassy ones have 0.15 to 0.4 of it, and some lie between.", "The hybrid's gaps of these glasses can miss those of real films by about 2 eV either way. Silica's is 9.9 eV against a measured 8.9 (Afanas'ev and Stesmans, 2000), and MgO's barriers on GaN are 2.3 eV for holes and 0.1 for electrons, against a measured 1.2 and 2.8 (Supardan and colleagues, 2019)."], "against_photoemission": "This very pair wasn't compared. In the check's SiO₂ on 4H-SiC, the insulator's conduction edge over the channel's valence edge is 0.13 eV above one group's measured value, and the barrier for holes is 0.88 eV above one group's measured value. Nitrogen moves the valence edge, and this design may miss by another amount.", "quench_ps": 13.8, "partly_crystallised": false, "strongest_bragg_peak_of_the_cations": 0.231, "barriers_ev": {"electrons": 2.965, "holes": 2.069}, "r2scan_gap_at_one_k_point_ev": 1.257, "largest_force_left_ev_angstrom": 0.107, "structure_from_learned_potential": {"lattice_angstrom": [[9.228, 5.328, 0.0], [-9.228, 5.328, 0.0], [0.0, 0.0, 46.603]], "sites_fractional": [["Si", 0.9953, 0.5003, 0.5885], ["Si", 0.169, 0.8384, 0.5866], ["Si", 0.001, 0.0018, 0.5857], ["Si", 0.1564, 0.3294, 0.592], ["Si", 0.3328, 0.672, 0.5894], ["Si", 0.338, 0.1757, 0.5886], ["Si", 0.4994, 0.5051, 0.5864], ["Si", 0.6748, 0.8418, 0.5878], ["Si", 0.505, 0.9994, 0.5887], ["Si", 0.6634, 0.3383, 0.5864], ["Si", 0.8424, 0.6725, 0.5906], ["Si", 0.8343, 0.1716, 0.5833], ["C", 0.1659, 0.6684, 0.5754], ["C", 0.34, 0.0057, 0.5762], ["C", 0.1689, 0.1709, 0.5755], ["C", 0.3275, 0.5013, 0.5769], ["C", 0.5023, 0.8342, 0.575], ["C", 0.4988, 0.338, 0.5726], ["C", 0.6728, 0.6728, 0.5763], ["C", 0.8365, 0.0042, 0.5725], ["C", 0.6629, 0.1687, 0.5741], ["C", 0.8325, 0.5038, 0.5747], ["C", 0.0014, 0.8348, 0.5733], ["C", 0.0015, 0.3389, 0.5741], ["Si", 0.1663, 0.6664, 0.5343], ["Si", 0.3352, 0.0015, 0.5344], ["Si", 0.1676, 0.1683, 0.5344], ["Si", 0.3311, 0.4997, 0.535], ["Si", 0.5001, 0.8333, 0.5341], ["Si", 0.4994, 0.3339, 0.5332], ["Si", 0.6687, 0.668, 0.5346], ["Si", 0.8339, 0.0, 0.5329], ["Si", 0.6647, 0.1664, 0.5335], ["Si", 0.8332, 0.5013, 0.5341], ["Si", 0.9995, 0.8326, 0.5335], ["Si", 0.0015, 0.335, 0.5338], ["C", 0.1667, 0.5, 0.5206], ["C", 0.3333, 0.8333, 0.5206], ["C", 0.1667, 1.0, 0.5206], ["C", 0.3333, 0.3333, 0.5206], ["C", 0.5, 0.6667, 0.5206], ["C", 0.5, 0.1667, 0.5206], ["C", 0.6667, 0.5, 0.5206], ["C", 0.8333, 0.8333, 0.5206], ["C", 0.6667, 1.0, 0.5206], ["C", 0.8333, 0.3333, 0.5206], ["C", 0.0, 0.6667, 0.5206], ["C", 0.0, 0.1667, 0.5206], ["Si", 0.1667, 0.5, 0.48], ["Si", 0.3333, 0.8333, 0.48], ["Si", 0.1667, 1.0, 0.48], ["Si", 0.3333, 0.3333, 0.48], ["Si", 0.5, 0.6667, 0.48], ["Si", 0.5, 0.1667, 0.48], ["Si", 0.6667, 0.5, 0.48], ["Si", 0.8333, 0.8333, 0.48], ["Si", 0.6667, 1.0, 0.48], ["Si", 0.8333, 0.3333, 0.48], ["Si", 0.0, 0.6667, 0.48], ["Si", 0.0, 0.1667, 0.48], ["C", 0.1667, 0.6667, 0.4664], ["C", 0.3333, 0.0, 0.4664], ["C", 0.1667, 0.1667, 0.4664], ["C", 0.3333, 0.5, 0.4664], ["C", 0.5, 0.8333, 0.4664], ["C", 0.5, 0.3333, 0.4664], ["C", 0.6667, 0.6667, 0.4664], ["C", 0.8333, 0.0, 0.4664], ["C", 0.6667, 0.1667, 0.4664], ["C", 0.8333, 0.5, 0.4664], ["C", 0.0, 0.8333, 0.4664], ["C", 0.0, 0.3333, 0.4664], ["Si", 0.1667, 0.6667, 0.4259], ["Si", 0.3333, 0.0, 0.4259], ["Si", 0.1667, 0.1667, 0.4259], ["Si", 0.3333, 0.5, 0.4259], ["Si", 0.5, 0.8333, 0.4259], ["Si", 0.5, 0.3333, 0.4259], ["Si", 0.6667, 0.6667, 0.4259], ["Si", 0.8333, 0.0, 0.4259], ["Si", 0.6667, 0.1667, 0.4259], ["Si", 0.8333, 0.5, 0.4259], ["Si", 0.0, 0.8333, 0.4259], ["Si", 0.0, 0.3333, 0.4259], ["C", 1.0, 0.5, 0.4126], ["C", 0.1667, 0.8333, 0.4126], ["C", 0.0, 0.0, 0.4126], ["C", 0.1667, 0.3333, 0.4126], ["C", 0.3333, 0.6667, 0.4126], ["C", 0.3333, 0.1667, 0.4126], ["C", 0.5, 0.5, 0.4126], ["C", 0.6667, 0.8333, 0.4126], ["C", 0.5, 1.0, 0.4126], ["C", 0.6667, 0.3333, 0.4126], ["C", 0.8333, 0.6667, 0.4126], ["C", 0.8333, 0.1667, 0.4126], ["Si", 1.0, 0.5, 0.3719], ["Si", 0.1667, 0.8333, 0.3719], ["Si", 0.0, 0.0, 0.3719], ["Si", 0.1667, 0.3333, 0.3719], ["Si", 0.3333, 0.6667, 0.3719], ["Si", 0.3333, 0.1667, 0.3719], ["Si", 0.5, 0.5, 0.3719], ["Si", 0.6667, 0.8333, 0.3719], ["Si", 0.5, 1.0, 0.3719], ["Si", 0.6667, 0.3333, 0.3719], ["Si", 0.8333, 0.6667, 0.3719], ["Si", 0.8333, 0.1667, 0.3719], ["C", 0.1667, 0.6667, 0.3584], ["C", 0.3333, 0.0, 0.3584], ["C", 0.1667, 0.1667, 0.3584], ["C", 0.3333, 0.5, 0.3584], ["C", 0.5, 0.8333, 0.3584], ["C", 0.5, 0.3333, 0.3584], ["C", 0.6667, 0.6667, 0.3584], ["C", 0.8333, 0.0, 0.3584], ["C", 0.6667, 0.1667, 0.3584], ["C", 0.8333, 0.5, 0.3584], ["C", 0.0, 0.8333, 0.3584], ["C", 0.0, 0.3333, 0.3584], ["H", 0.1667, 0.6667, 0.3354], ["H", 0.3333, 0.0, 0.3354], ["H", 0.1667, 0.1667, 0.3354], ["H", 0.3333, 0.5, 0.3354], ["H", 0.5, 0.8333, 0.3354], ["H", 0.5, 0.3333, 0.3354], ["H", 0.6667, 0.6667, 0.3354], ["H", 0.8333, 0.0, 0.3354], ["H", 0.6667, 0.1667, 0.3354], ["H", 0.8333, 0.5, 0.3354], ["H", 0.0, 0.8333, 0.3354], ["H", 0.0, 0.3333, 0.3354], ["Si", 0.9981, 0.4949, 0.0], ["Si", 0.1546, 0.8263, 0.997], ["Si", 0.0093, 0.0098, 0.999], ["Si", 0.164, 0.3348, 0.0007], ["Si", 0.3412, 0.6708, 0.9986], ["Si", 0.3351, 0.1684, 0.0], ["Si", 0.499, 0.499, 0.0023], ["Si", 0.6706, 0.8323, 0.0036], ["Si", 0.5032, 0.9939, 0.9978], ["Si", 0.6666, 0.3352, 0.9998], ["Si", 0.8314, 0.6652, 0.0028], ["Si", 0.8344, 0.1661, 0.0013], ["C", 0.1677, 0.6661, 0.0108], ["C", 0.3313, 0.9949, 0.01], ["C", 0.1711, 0.1715, 0.014], ["C", 0.3324, 0.5011, 0.0128], ["C", 0.5021, 0.8337, 0.0148], ["C", 0.5005, 0.3318, 0.0142], ["C", 0.6657, 0.6641, 0.0158], ["C", 0.839, 0.002, 0.0136], ["C", 0.6646, 0.1658, 0.0118], ["C", 0.8345, 0.4986, 0.0141], ["C", 0.9986, 0.8366, 0.0129], ["C", 0.9991, 0.3325, 0.0152], ["Si", 0.1672, 0.667, 0.053], ["Si", 0.3328, 0.9983, 0.0528], ["Si", 0.1673, 0.1676, 0.0543], ["Si", 0.3329, 0.5004, 0.054], ["Si", 0.4997, 0.8335, 0.0545], ["Si", 0.5, 0.3327, 0.0544], ["Si", 0.6664, 0.6661, 0.0553], ["Si", 0.8352, 0.0008, 0.0543], ["Si", 0.6658, 0.1664, 0.0535], ["Si", 0.8335, 0.4991, 0.0544], ["Si", 0.0003, 0.8346, 0.0539], ["Si", 0.9999, 0.3333, 0.0548], ["C", 0.1667, 0.5, 0.0674], ["C", 0.3333, 0.8333, 0.0674], ["C", 0.1667, 1.0, 0.0674], ["C", 0.3333, 0.3333, 0.0674], ["C", 0.5, 0.6667, 0.0674], ["C", 0.5, 0.1667, 0.0674], ["C", 0.6667, 0.5, 0.0674], ["C", 0.8333, 0.8333, 0.0674], ["C", 0.6667, 1.0, 0.0674], ["C", 0.8333, 0.3333, 0.0674], ["C", 0.0, 0.6667, 0.0674], ["C", 0.0, 0.1667, 0.0674], ["Si", 0.1667, 0.5, 0.1081], ["Si", 0.3333, 0.8333, 0.1081], ["Si", 0.1667, 1.0, 0.1081], ["Si", 0.3333, 0.3333, 0.1081], ["Si", 0.5, 0.6667, 0.1081], ["Si", 0.5, 0.1667, 0.1081], ["Si", 0.6667, 0.5, 0.1081], ["Si", 0.8333, 0.8333, 0.1081], ["Si", 0.6667, 1.0, 0.1081], ["Si", 0.8333, 0.3333, 0.1081], ["Si", 0.0, 0.6667, 0.1081], ["Si", 0.0, 0.1667, 0.1081], ["C", 0.1667, 0.6667, 0.1216], ["C", 0.3333, 0.0, 0.1216], ["C", 0.1667, 0.1667, 0.1216], ["C", 0.3333, 0.5, 0.1216], ["C", 0.5, 0.8333, 0.1216], ["C", 0.5, 0.3333, 0.1216], ["C", 0.6667, 0.6667, 0.1216], ["C", 0.8333, 0.0, 0.1216], ["C", 0.6667, 0.1667, 0.1216], ["C", 0.8333, 0.5, 0.1216], ["C", 0.0, 0.8333, 0.1216], ["C", 0.0, 0.3333, 0.1216], ["Si", 0.1667, 0.6667, 0.1621], ["Si", 0.3333, 0.0, 0.1621], ["Si", 0.1667, 0.1667, 0.1621], ["Si", 0.3333, 0.5, 0.1621], ["Si", 0.5, 0.8333, 0.1621], ["Si", 0.5, 0.3333, 0.1621], ["Si", 0.6667, 0.6667, 0.1621], ["Si", 0.8333, 0.0, 0.1621], ["Si", 0.6667, 0.1667, 0.1621], ["Si", 0.8333, 0.5, 0.1621], ["Si", 0.0, 0.8333, 0.1621], ["Si", 0.0, 0.3333, 0.1621], ["C", 1.0, 0.5, 0.1755], ["C", 0.1667, 0.8333, 0.1755], ["C", 0.0, 0.0, 0.1755], ["C", 0.1667, 0.3333, 0.1755], ["C", 0.3333, 0.6667, 0.1755], ["C", 0.3333, 0.1667, 0.1755], ["C", 0.5, 0.5, 0.1755], ["C", 0.6667, 0.8333, 0.1755], ["C", 0.5, 1.0, 0.1755], ["C", 0.6667, 0.3333, 0.1755], ["C", 0.8333, 0.6667, 0.1755], ["C", 0.8333, 0.1667, 0.1755], ["Si", 1.0, 0.5, 0.2161], ["Si", 0.1667, 0.8333, 0.2161], ["Si", 0.0, 0.0, 0.2161], ["Si", 0.1667, 0.3333, 0.2161], ["Si", 0.3333, 0.6667, 0.2161], ["Si", 0.3333, 0.1667, 0.2161], ["Si", 0.5, 0.5, 0.2161], ["Si", 0.6667, 0.8333, 0.2161], ["Si", 0.5, 1.0, 0.2161], ["Si", 0.6667, 0.3333, 0.2161], ["Si", 0.8333, 0.6667, 0.2161], ["Si", 0.8333, 0.1667, 0.2161], ["C", 0.1667, 0.6667, 0.2296], ["C", 0.3333, 0.0, 0.2296], ["C", 0.1667, 0.1667, 0.2296], ["C", 0.3333, 0.5, 0.2296], ["C", 0.5, 0.8333, 0.2296], ["C", 0.5, 0.3333, 0.2296], ["C", 0.6667, 0.6667, 0.2296], ["C", 0.8333, 0.0, 0.2296], ["C", 0.6667, 0.1667, 0.2296], ["C", 0.8333, 0.5, 0.2296], ["C", 0.0, 0.8333, 0.2296], ["C", 0.0, 0.3333, 0.2296], ["H", 0.1667, 0.6667, 0.2526], ["H", 0.3333, 0.0, 0.2526], ["H", 0.1667, 0.1667, 0.2526], ["H", 0.3333, 0.5, 0.2526], ["H", 0.5, 0.8333, 0.2526], ["H", 0.5, 0.3333, 0.2526], ["H", 0.6667, 0.6667, 0.2526], ["H", 0.8333, 0.0, 0.2526], ["H", 0.6667, 0.1667, 0.2526], ["H", 0.8333, 0.5, 0.2526], ["H", 0.0, 0.8333, 0.2526], ["H", 0.0, 0.3333, 0.2526], ["O", 0.1847, 0.9223, 0.8397], ["O", 0.9729, 0.4921, 0.6233], ["Si", 0.6859, 0.3858, 0.7956], ["O", 0.3884, 0.0279, 0.7798], ["N", 0.7493, 0.8645, 0.7102], ["Si", 0.4651, 0.9466, 0.7964], ["Si", 0.3735, 0.169, 0.784], ["O", 0.9863, 0.4643, 0.965], ["O", 0.2703, 0.1766, 0.6994], ["O", 0.2981, 0.7986, 0.7272], ["Si", 0.3295, 0.2946, 0.8892], ["N", 0.7887, 0.1039, 0.6676], ["O", 0.2456, 0.2079, 0.8612], ["O", 0.44, 0.7224, 0.8644], ["Si", 0.9514, 0.4755, 0.6913], ["Si", 0.0385, 0.8243, 0.9325], ["Ga", 0.2941, 0.5822, 0.883], ["Si", 0.6681, 0.4589, 0.6904], ["O", 0.8515, 0.1769, 0.9664], ["O", 0.3647, 0.2064, 0.6237], ["O", 0.3356, 0.6993, 0.6247], ["O", 0.515, 0.5, 0.9673], ["O", 0.9558, 0.8076, 0.8025], ["O", 0.1702, 0.9812, 0.9231], ["O", 0.4906, 0.8574, 0.7704], ["O", 0.4963, 0.3253, 0.8884], ["Si", 0.2865, 0.8532, 0.8462], ["O", 0.824, 0.1766, 0.7338], ["Si", 0.6606, 0.507, 0.9548], ["O", 0.4621, 0.6814, 0.7262], ["O", 0.1313, 0.2834, 0.82], ["O", 0.0037, 0.379, 0.7696], ["Si", 0.0353, 0.8681, 0.636], ["O", 0.5669, 0.3585, 0.7169], ["Si", 0.4061, 0.2154, 0.7207], ["N", 0.8866, 0.6916, 0.6286], ["O", 0.9369, 0.7248, 0.8564], ["O", 0.5319, 0.9783, 0.6278], ["O", 0.6953, 0.876, 0.6226], ["O", 0.1752, 0.7071, 0.8651], ["O", 0.533, 0.4052, 0.6675], ["Si", 0.8981, 0.6826, 0.7785], ["O", 0.1393, 0.3342, 0.9654], ["Si", 0.7986, 0.3401, 0.8531], ["Si", 0.1949, 0.1163, 0.9429], ["Si", 0.0141, 0.8614, 0.8341], ["O", 0.3509, 0.2192, 0.7526], ["O", 0.6743, 0.9708, 0.8675], ["O", 0.8896, 0.8359, 0.9279], ["O", 0.5604, 0.9445, 0.7079], ["Si", 0.9109, 0.5622, 0.6473], ["O", 0.7414, 0.5513, 0.7871], ["O", 0.8078, 0.6413, 0.9681], ["Si", 0.1578, 0.1556, 0.8312], ["Si", 0.028, 0.4253, 0.8957], ["O", 0.0367, 0.3949, 0.6821], ["O", 0.4222, 0.9662, 0.8654], ["O", 0.8612, 0.7406, 0.7503], ["O", 0.2553, 0.6045, 0.7665], ["Si", 0.728, 0.7504, 0.9153], ["O", 0.4999, 0.4937, 0.621], ["N", 0.6917, 0.719, 0.8788], ["O", 0.5137, 0.7622, 0.6689], ["O", 0.1683, 0.5543, 0.9116], ["Si", 0.5951, 0.8108, 0.88], ["Si", 0.0633, 0.3721, 0.8332], ["Ga", 0.5802, 0.5188, 0.883], ["Si", 0.0095, 0.6557, 0.8767], ["O", 0.3804, 0.6922, 0.9638], ["O", 0.7524, 0.4118, 0.8282], ["N", 0.7922, 0.4317, 0.672], ["O", 0.5229, 0.9691, 0.9628], ["O", 0.1214, 0.4091, 0.8674], ["O", 0.234, 0.2388, 0.9185], ["O", 0.3802, 0.4692, 0.8878], ["Si", 0.4211, 0.8161, 0.6497], ["O", 0.0175, 0.9138, 0.7145], ["O", 0.1142, 0.5211, 0.8163], ["O", 0.6676, 0.2071, 0.869], ["O", 0.1029, 0.7998, 0.963], ["O", 0.0215, 0.1332, 0.6877], ["O", 0.0348, 0.6356, 0.6732], ["Si", 0.5074, 0.3579, 0.6349], ["O", 0.0485, 0.043, 0.9642], ["N", 0.9132, 0.4692, 0.8781], ["O", 0.8931, 0.2765, 0.8378], ["O", 0.5133, 0.3022, 0.799], ["Si", 0.5739, 0.7996, 0.703], ["O", 0.3484, 0.8779, 0.6717], ["Si", 0.7151, 0.0265, 0.6375], ["O", 0.9583, 0.2945, 0.9185], ["Si", 0.988, 0.3206, 0.9527], ["O", 0.6445, 0.346, 0.6212], ["O", 0.7584, 0.6295, 0.7002], ["O", 0.0217, 0.6354, 0.7764], ["Si", 0.8629, 0.3241, 0.749], ["O", 0.1232, 0.3073, 0.6262], ["O", 0.0057, 0.0081, 0.8388], ["Si", 0.1075, 0.0463, 0.6923], ["Si", 0.5901, 0.0498, 0.8523], ["O", 0.6699, 0.5703, 0.9225], ["O", 0.0181, 0.7032, 0.9098], ["O", 0.9083, 0.4568, 0.7251], ["Si", 0.4006, 0.9267, 0.7053], ["O", 0.6618, 0.3604, 0.9642], ["O", 0.1695, 0.857, 0.6213], ["O", 0.1039, 0.9489, 0.6653], ["O", 0.6687, 0.8274, 0.9688], ["Ga", 0.9934, 0.2454, 0.6578], ["Si", 0.5358, 0.8276, 0.9512], ["Si", 0.3784, 0.7361, 0.7484], ["O", 0.4272, 0.0794, 0.7147], ["Ga", 0.8251, 0.0665, 0.7048], ["O", 0.9953, 0.9815, 0.6204], ["Si", 0.8465, 0.7844, 0.7181], ["Si", 0.101, 0.5415, 0.7817], ["N", 0.5969, 0.8072, 0.9182], ["O", 0.3309, 0.8156, 0.8158], ["O", 0.2379, 0.1349, 0.8042], ["O", 0.7375, 0.3158, 0.7706], ["O", 0.331, 0.1764, 0.9649], ["O", 0.8192, 0.1657, 0.6175], ["N", 0.5992, 0.0585, 0.8171]]}, "structure_after_r2scan": {"lattice_angstrom": [[9.228, 5.328, 0.0], [-9.228, 5.328, 0.0], [0.0, 0.0, 46.603]], "sites_fractional": [["Si", 0.9941, 0.4973, 0.5885], ["Si", 0.1677, 0.8356, 0.5866], ["Si", 1.0, 0.9985, 0.5862], ["Si", 0.1548, 0.3252, 0.592], ["Si", 0.3311, 0.6684, 0.5888], ["Si", 0.3366, 0.1724, 0.5885], ["Si", 0.4979, 0.5021, 0.5866], ["Si", 0.6731, 0.8386, 0.5875], ["Si", 0.5032, 0.9961, 0.5885], ["Si", 0.6625, 0.3357, 0.5864], ["Si", 0.8408, 0.6687, 0.5907], ["Si", 0.8334, 0.169, 0.5837], ["C", 0.1644, 0.6658, 0.5752], ["C", 0.3386, 0.0029, 0.5759], ["C", 0.1675, 0.1675, 0.5755], ["C", 0.3267, 0.4984, 0.5767], ["C", 0.501, 0.8317, 0.5747], ["C", 0.4979, 0.3356, 0.5726], ["C", 0.6711, 0.6697, 0.5763], ["C", 0.8361, 0.002, 0.5726], ["C", 0.662, 0.1663, 0.5741], ["C", 0.8316, 0.5009, 0.5746], ["C", 0.0001, 0.8322, 0.5733], ["C", 0.0003, 0.336, 0.5741], ["Si", 0.1658, 0.6658, 0.5344], ["Si", 0.3351, 0.0011, 0.5344], ["Si", 0.1673, 0.1676, 0.5346], ["Si", 0.3309, 0.499, 0.535], ["Si", 0.5, 0.833, 0.5341], ["Si", 0.4992, 0.3335, 0.5333], ["Si", 0.6685, 0.6675, 0.5347], ["Si", 0.8341, 0.9998, 0.5331], ["Si", 0.6645, 0.1661, 0.5336], ["Si", 0.8331, 0.5009, 0.5342], ["Si", 0.9992, 0.8322, 0.5336], ["Si", 0.0012, 0.3346, 0.534], ["C", 0.1667, 0.5, 0.5206], ["C", 0.3333, 0.8333, 0.5206], ["C", 0.1667, 1.0, 0.5206], ["C", 0.3333, 0.3333, 0.5206], ["C", 0.5, 0.6667, 0.5206], ["C", 0.5, 0.1667, 0.5206], ["C", 0.6667, 0.5, 0.5206], ["C", 0.8333, 0.8333, 0.5206], ["C", 0.6667, 1.0, 0.5206], ["C", 0.8333, 0.3333, 0.5206], ["C", 0.0, 0.6667, 0.5206], ["C", 0.0, 0.1667, 0.5206], ["Si", 0.1667, 0.5, 0.48], ["Si", 0.3333, 0.8333, 0.48], ["Si", 0.1667, 1.0, 0.48], ["Si", 0.3333, 0.3333, 0.48], ["Si", 0.5, 0.6667, 0.48], ["Si", 0.5, 0.1667, 0.48], ["Si", 0.6667, 0.5, 0.48], ["Si", 0.8333, 0.8333, 0.48], ["Si", 0.6667, 1.0, 0.48], ["Si", 0.8333, 0.3333, 0.48], ["Si", 0.0, 0.6667, 0.48], ["Si", 0.0, 0.1667, 0.48], ["C", 0.1667, 0.6667, 0.4664], ["C", 0.3333, 0.0, 0.4664], ["C", 0.1667, 0.1667, 0.4664], ["C", 0.3333, 0.5, 0.4664], ["C", 0.5, 0.8333, 0.4664], ["C", 0.5, 0.3333, 0.4664], ["C", 0.6667, 0.6667, 0.4664], ["C", 0.8333, 0.0, 0.4664], ["C", 0.6667, 0.1667, 0.4664], ["C", 0.8333, 0.5, 0.4664], ["C", 0.0, 0.8333, 0.4664], ["C", 0.0, 0.3333, 0.4664], ["Si", 0.1667, 0.6667, 0.4259], ["Si", 0.3333, 0.0, 0.4259], ["Si", 0.1667, 0.1667, 0.4259], ["Si", 0.3333, 0.5, 0.4259], ["Si", 0.5, 0.8333, 0.4259], ["Si", 0.5, 0.3333, 0.4259], ["Si", 0.6667, 0.6667, 0.4259], ["Si", 0.8333, 0.0, 0.4259], ["Si", 0.6667, 0.1667, 0.4259], ["Si", 0.8333, 0.5, 0.4259], ["Si", 0.0, 0.8333, 0.4259], ["Si", 0.0, 0.3333, 0.4259], ["C", 1.0, 0.5, 0.4126], ["C", 0.1667, 0.8333, 0.4126], ["C", 0.0, 0.0, 0.4126], ["C", 0.1667, 0.3333, 0.4126], ["C", 0.3333, 0.6667, 0.4126], ["C", 0.3333, 0.1667, 0.4126], ["C", 0.5, 0.5, 0.4126], ["C", 0.6667, 0.8333, 0.4126], ["C", 0.5, 1.0, 0.4126], ["C", 0.6667, 0.3333, 0.4126], ["C", 0.8333, 0.6667, 0.4126], ["C", 0.8333, 0.1667, 0.4126], ["Si", 1.0, 0.5, 0.3719], ["Si", 0.1667, 0.8333, 0.3719], ["Si", 0.0, 0.0, 0.3719], ["Si", 0.1667, 0.3333, 0.3719], ["Si", 0.3333, 0.6667, 0.3719], ["Si", 0.3333, 0.1667, 0.3719], ["Si", 0.5, 0.5, 0.3719], ["Si", 0.6667, 0.8333, 0.3719], ["Si", 0.5, 1.0, 0.3719], ["Si", 0.6667, 0.3333, 0.3719], ["Si", 0.8333, 0.6667, 0.3719], ["Si", 0.8333, 0.1667, 0.3719], ["C", 0.1667, 0.6667, 0.3584], ["C", 0.3333, 0.0, 0.3584], ["C", 0.1667, 0.1667, 0.3584], ["C", 0.3333, 0.5, 0.3584], ["C", 0.5, 0.8333, 0.3584], ["C", 0.5, 0.3333, 0.3584], ["C", 0.6667, 0.6667, 0.3584], ["C", 0.8333, 0.0, 0.3584], ["C", 0.6667, 0.1667, 0.3584], ["C", 0.8333, 0.5, 0.3584], ["C", 0.0, 0.8333, 0.3584], ["C", 0.0, 0.3333, 0.3584], ["H", 0.1667, 0.6667, 0.3354], ["H", 0.3333, 0.0, 0.3354], ["H", 0.1667, 0.1667, 0.3354], ["H", 0.3333, 0.5, 0.3354], ["H", 0.5, 0.8333, 0.3354], ["H", 0.5, 0.3333, 0.3354], ["H", 0.6667, 0.6667, 0.3354], ["H", 0.8333, 0.0, 0.3354], ["H", 0.6667, 0.1667, 0.3354], ["H", 0.8333, 0.5, 0.3354], ["H", 0.0, 0.8333, 0.3354], ["H", 0.0, 0.3333, 0.3354], ["Si", 0.9968, 0.4922, 0.9997], ["Si", 0.1536, 0.8233, 0.9972], ["Si", 0.008, 0.0068, 0.9989], ["Si", 0.1627, 0.3321, 0.0005], ["Si", 0.3404, 0.6688, 0.9987], ["Si", 0.3334, 0.1654, 0.9997], ["Si", 0.4982, 0.4971, 0.002], ["Si", 0.67, 0.8307, 0.0037], ["Si", 0.5022, 0.992, 0.9978], ["Si", 0.6655, 0.3332, 0.9997], ["Si", 0.8302, 0.663, 0.0025], ["Si", 0.833, 0.1635, 0.0016], ["C", 0.1667, 0.6636, 0.0108], ["C", 0.3304, 0.9929, 0.01], ["C", 0.17, 0.1693, 0.0139], ["C", 0.3314, 0.4988, 0.0127], ["C", 0.5014, 0.832, 0.0149], ["C", 0.4988, 0.3294, 0.0141], ["C", 0.665, 0.6626, 0.0158], ["C", 0.8382, 0.9999, 0.0138], ["C", 0.6636, 0.1641, 0.0119], ["C", 0.8341, 0.497, 0.014], ["C", 0.9975, 0.8341, 0.013], ["C", 0.9985, 0.3306, 0.0152], ["Si", 0.1669, 0.6664, 0.0529], ["Si", 0.3327, 0.998, 0.0526], ["Si", 0.1671, 0.1673, 0.0541], ["Si", 0.3327, 0.4999, 0.0538], ["Si", 0.4995, 0.8332, 0.0545], ["Si", 0.4996, 0.3323, 0.0542], ["Si", 0.6662, 0.6658, 0.0552], ["Si", 0.8353, 0.0004, 0.0543], ["Si", 0.6655, 0.1662, 0.0535], ["Si", 0.8336, 0.4989, 0.0542], ["Si", 0.9998, 0.8341, 0.0538], ["Si", 0.9998, 0.3331, 0.0546], ["C", 0.1667, 0.5, 0.0674], ["C", 0.3333, 0.8333, 0.0674], ["C", 0.1667, 1.0, 0.0674], ["C", 0.3333, 0.3333, 0.0674], ["C", 0.5, 0.6667, 0.0674], ["C", 0.5, 0.1667, 0.0674], ["C", 0.6667, 0.5, 0.0674], ["C", 0.8333, 0.8333, 0.0674], ["C", 0.6667, 1.0, 0.0674], ["C", 0.8333, 0.3333, 0.0674], ["C", 0.0, 0.6667, 0.0674], ["C", 0.0, 0.1667, 0.0674], ["Si", 0.1667, 0.5, 0.1081], ["Si", 0.3333, 0.8333, 0.1081], ["Si", 0.1667, 1.0, 0.1081], ["Si", 0.3333, 0.3333, 0.1081], ["Si", 0.5, 0.6667, 0.1081], ["Si", 0.5, 0.1667, 0.1081], ["Si", 0.6667, 0.5, 0.1081], ["Si", 0.8333, 0.8333, 0.1081], ["Si", 0.6667, 1.0, 0.1081], ["Si", 0.8333, 0.3333, 0.1081], ["Si", 0.0, 0.6667, 0.1081], ["Si", 0.0, 0.1667, 0.1081], ["C", 0.1667, 0.6667, 0.1216], ["C", 0.3333, 0.0, 0.1216], ["C", 0.1667, 0.1667, 0.1216], ["C", 0.3333, 0.5, 0.1216], ["C", 0.5, 0.8333, 0.1216], ["C", 0.5, 0.3333, 0.1216], ["C", 0.6667, 0.6667, 0.1216], ["C", 0.8333, 0.0, 0.1216], ["C", 0.6667, 0.1667, 0.1216], ["C", 0.8333, 0.5, 0.1216], ["C", 0.0, 0.8333, 0.1216], ["C", 0.0, 0.3333, 0.1216], ["Si", 0.1667, 0.6667, 0.1621], ["Si", 0.3333, 0.0, 0.1621], ["Si", 0.1667, 0.1667, 0.1621], ["Si", 0.3333, 0.5, 0.1621], ["Si", 0.5, 0.8333, 0.1621], ["Si", 0.5, 0.3333, 0.1621], ["Si", 0.6667, 0.6667, 0.1621], ["Si", 0.8333, 0.0, 0.1621], ["Si", 0.6667, 0.1667, 0.1621], ["Si", 0.8333, 0.5, 0.1621], ["Si", 0.0, 0.8333, 0.1621], ["Si", 0.0, 0.3333, 0.1621], ["C", 1.0, 0.5, 0.1755], ["C", 0.1667, 0.8333, 0.1755], ["C", 0.0, 0.0, 0.1755], ["C", 0.1667, 0.3333, 0.1755], ["C", 0.3333, 0.6667, 0.1755], ["C", 0.3333, 0.1667, 0.1755], ["C", 0.5, 0.5, 0.1755], ["C", 0.6667, 0.8333, 0.1755], ["C", 0.5, 1.0, 0.1755], ["C", 0.6667, 0.3333, 0.1755], ["C", 0.8333, 0.6667, 0.1755], ["C", 0.8333, 0.1667, 0.1755], ["Si", 1.0, 0.5, 0.2161], ["Si", 0.1667, 0.8333, 0.2161], ["Si", 0.0, 0.0, 0.2161], ["Si", 0.1667, 0.3333, 0.2161], ["Si", 0.3333, 0.6667, 0.2161], ["Si", 0.3333, 0.1667, 0.2161], ["Si", 0.5, 0.5, 0.2161], ["Si", 0.6667, 0.8333, 0.2161], ["Si", 0.5, 1.0, 0.2161], ["Si", 0.6667, 0.3333, 0.2161], ["Si", 0.8333, 0.6667, 0.2161], ["Si", 0.8333, 0.1667, 0.2161], ["C", 0.1667, 0.6667, 0.2296], ["C", 0.3333, 0.0, 0.2296], ["C", 0.1667, 0.1667, 0.2296], ["C", 0.3333, 0.5, 0.2296], ["C", 0.5, 0.8333, 0.2296], ["C", 0.5, 0.3333, 0.2296], ["C", 0.6667, 0.6667, 0.2296], ["C", 0.8333, 0.0, 0.2296], ["C", 0.6667, 0.1667, 0.2296], ["C", 0.8333, 0.5, 0.2296], ["C", 0.0, 0.8333, 0.2296], ["C", 0.0, 0.3333, 0.2296], ["H", 0.1667, 0.6667, 0.2526], ["H", 0.3333, 0.0, 0.2526], ["H", 0.1667, 0.1667, 0.2526], ["H", 0.3333, 0.5, 0.2526], ["H", 0.5, 0.8333, 0.2526], ["H", 0.5, 0.3333, 0.2526], ["H", 0.6667, 0.6667, 0.2526], ["H", 0.8333, 0.0, 0.2526], ["H", 0.6667, 0.1667, 0.2526], ["H", 0.8333, 0.5, 0.2526], ["H", 0.0, 0.8333, 0.2526], ["H", 0.0, 0.3333, 0.2526], ["O", 0.1582, 0.8721, 0.8325], ["O", 0.9708, 0.486, 0.6232], ["Si", 0.6728, 0.3531, 0.7936], ["O", 0.3698, 0.9902, 0.78], ["N", 0.7368, 0.8411, 0.7095], ["Si", 0.4556, 0.9139, 0.7955], ["Si", 0.3639, 0.1357, 0.7848], ["O", 0.9821, 0.4572, 0.9648], ["O", 0.2604, 0.1605, 0.7015], ["O", 0.2854, 0.7805, 0.7262], ["Si", 0.3259, 0.2802, 0.8881], ["N", 0.7825, 0.0911, 0.6677], ["O", 0.2423, 0.1843, 0.8608], ["O", 0.4283, 0.714, 0.8663], ["Si", 0.9443, 0.4583, 0.6912], ["Si", 0.0349, 0.8118, 0.9325], ["Ga", 0.281, 0.5654, 0.8824], ["Si", 0.6623, 0.4418, 0.6906], ["O", 0.8486, 0.1713, 0.9669], ["O", 0.3631, 0.2015, 0.6236], ["O", 0.332, 0.6922, 0.6238], ["O", 0.5148, 0.4981, 0.9671], ["O", 0.897, 0.7566, 0.8061], ["O", 0.1673, 0.969, 0.9232], ["O", 0.4781, 0.8263, 0.7687], ["O", 0.4949, 0.3189, 0.8882], ["Si", 0.2712, 0.8241, 0.8436], ["O", 0.823, 0.1533, 0.7335], ["Si", 0.6589, 0.5031, 0.9544], ["O", 0.4425, 0.6553, 0.7241], ["O", 0.1197, 0.2559, 0.8204], ["O", 0.9846, 0.3564, 0.7708], ["Si", 0.0329, 0.8603, 0.6364], ["O", 0.5604, 0.3395, 0.7168], ["Si", 0.4005, 0.197, 0.7213], ["N", 0.8856, 0.6843, 0.6288], ["O", 0.9264, 0.7083, 0.86], ["O", 0.528, 0.9708, 0.6277], ["O", 0.6926, 0.8708, 0.6221], ["O", 0.1657, 0.6868, 0.8655], ["O", 0.5286, 0.3955, 0.6678], ["Si", 0.8691, 0.6514, 0.7791], ["O", 0.136, 0.3287, 0.9652], ["Si", 0.7903, 0.324, 0.8512], ["Si", 0.1912, 0.1061, 0.9424], ["Si", 0.9906, 0.8283, 0.8341], ["O", 0.3528, 0.1976, 0.7538], ["O", 0.6569, 0.9651, 0.8694], ["O", 0.8881, 0.8266, 0.9267], ["O", 0.5496, 0.9229, 0.7079], ["Si", 0.9068, 0.5523, 0.6476], ["O", 0.711, 0.51, 0.7817], ["O", 0.8048, 0.6385, 0.9679], ["Si", 0.1493, 0.1296, 0.8312], ["Si", 0.0157, 0.4016, 0.8949], ["O", 0.0315, 0.3801, 0.6818], ["O", 0.4013, 0.9533, 0.8615], ["O", 0.8536, 0.73, 0.7515], ["O", 0.2315, 0.5828, 0.7647], ["Si", 0.7248, 0.7427, 0.9147], ["O", 0.4968, 0.4884, 0.6212], ["N", 0.682, 0.712, 0.8787], ["O", 0.5081, 0.7494, 0.6677], ["O", 0.1543, 0.5302, 0.9113], ["Si", 0.585, 0.8037, 0.8808], ["Si", 0.052, 0.3459, 0.833], ["Ga", 0.5719, 0.5121, 0.8824], ["Si", 0.0012, 0.6355, 0.8781], ["O", 0.38, 0.6901, 0.964], ["O", 0.763, 0.4008, 0.8241], ["N", 0.7868, 0.4177, 0.6717], ["O", 0.5211, 0.9664, 0.963], ["O", 0.1104, 0.3858, 0.8672], ["O", 0.231, 0.2267, 0.9176], ["O", 0.3699, 0.4534, 0.8851], ["Si", 0.4174, 0.8062, 0.6489], ["O", 0.0071, 0.8958, 0.7147], ["O", 0.1041, 0.4957, 0.8163], ["O", 0.646, 0.1963, 0.8646], ["O", 0.0997, 0.7921, 0.9634], ["O", 0.0128, 0.114, 0.6872], ["O", 0.0289, 0.6206, 0.6738], ["Si", 0.5045, 0.3525, 0.635], ["O", 0.0458, 0.0363, 0.9639], ["N", 0.9023, 0.4487, 0.8776], ["O", 0.8824, 0.2513, 0.8387], ["O", 0.5041, 0.261, 0.8015], ["Si", 0.5617, 0.7775, 0.7024], ["O", 0.3419, 0.8637, 0.671], ["Si", 0.7105, 0.0191, 0.6374], ["O", 0.9479, 0.2755, 0.9187], ["Si", 0.9841, 0.3132, 0.9525], ["O", 0.6435, 0.3449, 0.6211], ["O", 0.7535, 0.6099, 0.7015], ["O", 0.0003, 0.6129, 0.7788], ["Si", 0.8508, 0.2976, 0.7483], ["O", 0.1185, 0.2975, 0.626], ["O", 0.9995, 0.9826, 0.8396], ["Si", 0.1002, 0.0299, 0.6931], ["Si", 0.5732, 0.0333, 0.85], ["O", 0.668, 0.5627, 0.9219], ["O", 0.0141, 0.6846, 0.9114], ["O", 0.8988, 0.4329, 0.7249], ["Si", 0.3916, 0.9084, 0.7046], ["O", 0.6602, 0.3573, 0.9643], ["O", 0.1681, 0.8537, 0.6212], ["O", 0.1032, 0.9375, 0.6658], ["O", 0.6682, 0.8268, 0.9691], ["Ga", 0.9885, 0.2304, 0.6579], ["Si", 0.5355, 0.8254, 0.9513], ["Si", 0.3604, 0.7103, 0.7468], ["O", 0.4213, 0.0628, 0.7133], ["Ga", 0.8153, 0.0433, 0.704], ["O", 0.9939, 0.9747, 0.6208], ["Si", 0.8371, 0.766, 0.7189], ["Si", 0.0826, 0.5199, 0.7822], ["N", 0.595, 0.8005, 0.9189], ["O", 0.3258, 0.78, 0.8153], ["O", 0.2273, 0.1084, 0.804], ["O", 0.7161, 0.278, 0.7683], ["O", 0.3272, 0.1691, 0.9646], ["O", 0.8149, 0.1599, 0.6179], ["N", 0.591, 0.0267, 0.8154]]}, "definitions": "The barrier for holes is the channel's valence edge less the insulator's, and that for electrons is the insulator's conduction edge less the channel's. By our own rule, the glass's valence edge passes over one filled level for every 20 anions, which in oxides usually puts it 0.2 to 0.7 eV under the highest, and with nitrogen can put it further. Its conduction edge passes over up to as many empty levels that are spread over fewer than ten atoms.", "run_times": ["r²SCAN and HSE06 on the channel's crystal (8 atoms): 8 s on 16 vCPUs (Intel Xeon).", "melt, quench and vibrations of the glass with PET-MAD, 6 runs (117 atoms): 2,548 to 3,934 s each on 4 vCPUs (AMD EPYC).", "r²SCAN relaxation of the glass in the DFT code, 6 runs (117 atoms): 154 to 211 s each on 16 vCPUs (AMD EPYC).", "levels of the glass in the DFT code, once with HSE06 and twice with dielectric-dependent PBE0, 6 runs (117 atoms): 202 to 371 s each on 16 vCPUs (AMD EPYC).", "melt and quench of the insulator on the channel with PET-MAD, 10 runs (291 atoms): 1,149 to 1,743 s each on 16 vCPUs (AMD EPYC, Intel Xeon).", "r²SCAN relaxation of the stack in the DFT code, 10 runs (387 atoms): 165 to 654 s each on 16 vCPUs (AMD EPYC, Intel Xeon)."]}